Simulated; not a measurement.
{"formula": "Ba2Pd6PtSb", "space_group": "C2/m", "property": "Mössbauer parameters", "of": {"nucleus": "121Sb"}, "method": {"name": "r²SCAN", "program": "dft", "known_error": "In our tests its isomer shifts missed 16 measured ones by 0.5 mm/s on average, and its quadrupole couplings missed 83 measured ones of various elements, three of them Sb's, by 10% in the median."}, "notes": ["The parameters are for atoms at rest. Velocities are for the γ ray of 37.13 keV. The coupling is eQVzz, for the ground level's tabulated quadrupole moment Q of −543 mb (Stone, IAEA, INDC(NDS)-0833, 2021).", "The isomer shift is against InSb, from the density at the nucleus by a straight line that is fitted to the measured shifts of 16 sites. In our tests that line put InSb itself at +0.47 mm/s, and not at zero. How well it ranks similar crystals hasn't been tested.", "Spin–orbit coupling is left out, which can move the gradients at and beside Pt and Sb. In our tests it moved some heavy elements' by next to nothing, and Bi's in Bi₂Se₃ by over half."], "values": {"sites": {"Sb": {"isomer_shift_mm_per_s": 1.77, "quadrupole_coupling_mm_per_s": 6.5, "Vzz_1e21_V_per_m2": -14.8, "asymmetry": 0.42, "Vzz_axis": "at 34° to its shortest bond (to Pd)"}}}, "structure": {"cell": {"a": 12.628, "b": 5.521, "c": 8.952, "beta": 133}, "sites": [["Ba", "4i", 0.2708, 0, 0.8135], ["Pd", "4i", 0.2481, 0, 0.3986], ["Pd", "8j", 0.0152, 0.2441, 0.2726], ["Pt", "2a", 0, 0, 0], ["Sb", "2d", 0, 0.5, 0.5]], "relaxed_in": "r²SCAN", "starting_structure": "a calculated one from the Alexandria database"}, "ground_state": {"method": "r²SCAN", "program": "dft", "energy_above_hull_meV_per_atom": 51, "magnetic_order": "none"}, "notes_on_the_results": {"notes": ["By Löwdin's projections, Sb's valence shell holds 1.50 s and 3.33 p electrons, of which the p orbital along the axis of Vzz holds 1.19 electrons, and the two across it 1.07 each on average. These counts move charge from anions to cations, so they compare only between sites with like neighbours, and to about 0.03 electron. In our tests an imbalance of under 0.2 electron followed the gradient poorly. In a few test crystals an s electron was worth about −19 mm/s of shift, and a p electron +1."]}, "run_times": {"this_property": ["r²SCAN single point with electric field gradients, 2 runs (10 atoms): 28 s (864 k-points) and 58 s (2,025 k-points) on 16 vCPUs (AMD EPYC).", "r²SCAN single point (10 atoms, 384 k-points): 20 s on 16 vCPUs (AMD EPYC).", "Together these used 28 vCPU-minutes."]}}